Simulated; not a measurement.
{"formula": "La4RuCl5", "space_group": "C2/m", "property": "electric field gradients and quadrupole couplings", "method": {"name": "r²SCAN+rVV10", "program": "dft", "known_error": "In our tests on 74 crystals, 83 quadrupole couplings of various elements lay typically 10% from the measured ones, and within 25% four times in five, though small ones can be far off."}, "notes": ["The gradients are for atoms at rest. Vzz is the tensor's principal value of largest size. A coupling is the size of eQVzz/h, for the isotope's tabulated quadrupole moment Q (Stone, IAEA, INDC(NDS)-0833, 2021). A site's number counts its element's sites in the structure's order."], "caution": "Some of these results are doubtful; see the notes after them.", "values": {"sites": {"La1": {"Vzz_1e21_V_per_m2": 8.67, "asymmetry": 0.01, "isotope": "139La", "quadrupole_coupling_size_MHz": 43.2, "highest_NQR_line_MHz": 9.25}, "La2": {"Vzz_1e21_V_per_m2": 10.8, "asymmetry": 0.47, "isotope": "139La", "quadrupole_coupling_size_MHz": 53.8, "highest_NQR_line_MHz": 11.3}, "Ru": {"Vzz_1e21_V_per_m2": 31.8, "asymmetry": 0.72, "isotope": "101Ru", "quadrupole_coupling_size_MHz": 354, "highest_NQR_line_MHz": 98.1}, "Cl1": {"Vzz_1e21_V_per_m2": -5.05, "asymmetry": 0.57, "Vzz_axis": "at 87° to its shortest bond (to La)", "isotope": "35Cl", "quadrupole_coupling_size_MHz": 9.99, "highest_NQR_line_MHz": 5.25}, "Cl2": {"Vzz_1e21_V_per_m2": -0.91, "asymmetry": 0.15, "Vzz_axis": "at 17° to its shortest bond (to La)", "isotope": "35Cl", "quadrupole_coupling_size_MHz": 1.79, "highest_NQR_line_MHz": 0.899}, "Cl3": {"Vzz_1e21_V_per_m2": 1.2, "asymmetry": 0.94, "Vzz_axis": "towards a neighbouring La", "isotope": "35Cl", "quadrupole_coupling_size_MHz": 2.37, "highest_NQR_line_MHz": 1.35}}}, "structure": {"cell": {"a": 17.626, "b": 4.319, "c": 8.497, "beta": 115.6}, "sites": [["La", "4i", 0.1548, 0, 0.0616], ["La", "4i", 0.4628, 0, 0.7231], ["Ru", "2a", 0, 0, 0], ["Cl", "2c", 0, 0, 0.5], ["Cl", "4i", 0.292, 0, 0.6816], ["Cl", "4i", 0.3516, 0, 0.1829]], "relaxed_in": "r²SCAN+rVV10", "starting_structure": "a calculated one from the Alexandria database"}, "ground_state": {"method": "r²SCAN+rVV10", "program": "dft", "energy_above_hull_meV_per_atom": 44, "magnetic_order": "none"}, "notes_on_the_results": {"notes": ["By Löwdin's projections, Cl1's p orbital along the axis of Vzz holds 1.90 electrons, and the two across it 1.79 each on average; Cl2's p orbital along the axis of Vzz holds 1.82 electrons, and the two across it 1.80 each on average; Cl3's p orbital along the axis of Vzz holds 1.79 electrons, and the two across it 1.82 each on average. These counts move charge from anions to cations, so they compare only between sites with like neighbours, and to about 0.03 electron. In our tests an imbalance of under 0.2 electron followed the gradient poorly.", "At La1, La2 and Ru, a coarser mesh of k-points may change the gradient by up to a quarter, or by 0.04 × 10²¹ V/m² where it is small.", "Where the asymmetry is near 1, Vzz's sign and axis say little.", "The remaining notes are on the crystal's structure and ground state.", "The crystal's relaxation moved far from the starting structure."]}, "run_times": {"this_property": ["r²SCAN+rVV10 single point with electric field gradients, 2 runs (10 atoms): 35 s (640 k-points) and 61 s (1,536 k-points) on 16 vCPUs (Intel Xeon).", "r²SCAN+rVV10 single point (10 atoms, 384 k-points): 22 s on 16 vCPUs (Intel Xeon).", "Together these used 31 vCPU-minutes."]}}